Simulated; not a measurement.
{"formula": "CdTe", "space_group": "P6_422", "property": "point defect", "of": {"defect": "Cd vacancy"}, "method": {"name": "r²SCAN+rVV10 supercell at one k-point, searched from several starting structures in PBEsol, corrected for its size, and set against HSE06's band edges", "program": "VASP 6.6.1, with our DFT code for the band edges and the permittivity, and pydefect 0.10.1 for the correction"}, "notes": ["Charges from +2 to −2 were calculated, in a supercell of 54 atoms whose images lie 13.0 Å apart. There, at one mean-value k-point, away from Γ, VASP relaxed 14 defect structures with PBEsol, and then, with r²SCAN+rVV10, the best at each charge that the defect held. A relaxation stops, often at its first step in the second functional, once it is predicted to gain under 4 meV more in the first or 8 meV in the second, and that gain is counted. One that runs out of steps may have up to 50 meV left. The size correction (after Kumagai and Oba) uses a static permittivity of 17.2 to 17.9 by axis.", "The remaining notes are on the crystal's structure and ground state.", "A real form can lie above another if it is made at high pressure or temperature. DFT can also misrank two forms, as r²SCAN puts rutile above anatase, and hcp Co above bcc.", "Without spin–orbit coupling, a narrow gap in r²SCAN+rVV10 of a compound of Sb, Te, Hg or Tl can be too wide as well as too narrow."], "caution": "Some of these results are doubtful; see the notes after them.", "values": {"stable_charges": null, "transition_levels": null, "formation_energy_with_fermi_level_at_valence_band_top_eV": null, "formation_energy_with_fermi_level_in_mid_gap_eV": null}, "structure": {"cell": {"a": 4.526, "c": 10.426}, "sites": [["Cd", "3c", 0.5, 0, 0], ["Te", "3d", 0.5, 0, 0.5]], "relaxed_in": "r²SCAN+rVV10", "starting_structure": "a calculated one from the Materials Project"}, "ground_state": {"method": "r²SCAN+rVV10", "program": "our DFT code", "energy_above_hull_meV_per_atom": 72, "magnetic_order": "none"}, "notes_on_the_results": {"notes": ["The band edges are HSE06's, by our DFT code, 0.9 eV apart. Aligned by the mean electrostatic potential, HSE06's valence-band top lies 0.20 eV below r²SCAN+rVV10's, and its conduction-band bottom 0.10 eV above r²SCAN+rVV10's, whose gap is 0.62 eV with the supercell's settings. These values leave out spin–orbit coupling, which narrows the ground state's gap by 0.09 eV. Unless it is said below, a deep level stays put while those edges move, so its depth changes by that edge's shift.", "The defect's levels aren't settled, since at a charge of 0 the whole cell rearranged. Started from the same rearrangement, the perfect supercell gains nothing that matters in PBEsol, so the rearrangement is the defect's own, and reaches too far for this cell.", "The study goes on without counting those runs of the defect, so none of the numbers below is settled. That leaves no calculated state at a charge of 0, though one there may be stable. It may lie far lower, so any formation energy below may be far too high, and any charge beyond those that were calculated is a guess. As the Fermi level rises through the gap, the defect's charge goes from +2 to −2. (+2/−2) isn't settled: at a charge of 0, a state that holds its hole may be missing. The charge of +2 may not be stable at all, since the state at a charge of 0 may lie lower.", "At a charge of −2, its 4 nearest Te (at first 2.85 Å away) move about 0.2 Å inwards. At a charge of +2, one Te atom nearby moves 3.1 Å, into the empty site, and then has 3 Te at 2.85 to 3.04 Å.", "Formation energy, not settled: 0.97 eV with the Fermi level in mid-gap (1.26 eV at the valence-band top and 0.06 eV at the conduction-band bottom), under the conditions of growth that favour the defect most, with a chemical potential, counted from the element at 0 K, of −0.86 eV for Cd, in equilibrium with solid CdTe₂ (structure by analogy). Under the conditions that favour it least, it costs 0.86 eV more.", "At a charge of +1 the defect can capture a hole from the valence-band top, which frees 0.64 eV. Its luminescence isn't settled, since its levels aren't, so these numbers are only for information. The atoms then move, by 8.4 amu^½ Å in mass-weighted distance, and give 0.44 eV to phonons, so the emission peaks at 0.20 eV. Of that relaxation, 0.05 eV is the correction for the cell's size, mostly for the ions' polarisation beyond it. The motion and its forces are only those within the cell. By the forces that set off that motion, the phonons' mean energy is 11 meV, and so the Huang–Rhys factor is 40. That makes the band 0.16 eV wide at half its height in the cold, and 0.36 eV at 300 K. The two states' parabolas cross 0.02 eV up, which is the classical barrier to capture without light. Any error in HSE06's gap passes into these energies. This capture is at the level (+2/+1), 0.64 eV above the valence-band top and 0.28 eV below the conduction-band bottom. That isn't among the levels above, since the state at a charge of +1 misses being stable by 0.48 eV where it comes nearest. In that state, with one unpaired electron and 55% of the atoms' spin on one Te, one Te atom nearby moves 2.9 Å, into the empty site, and then has 3 Te at 2.91 to 3.22 Å.", "At a charge of +2 and 0 at least one starting structure didn't settle, or rearranged the whole cell, and is left out. At a charge of 0 or above, the vacancy's holes can bond the anions around it in many ways. So further starting structures brought those anions together, or moved one towards the empty site. The most promising new structures, if any, were also relaxed in r²SCAN+rVV10, and count where it finds them clearly lower. A still lower one isn't ruled out.", "These further numbers aren't settled. A state at a charge of 0 isn't counted, since the whole cell rearranged. If it is counted, then by r²SCAN+rVV10's own states, at +2, +1, 0 and −2, (0/−2) lies 0.35 eV above the valence-band top.", "At a charge of +2 it has in effect become Te on Cd's site beside a vacancy of Te. No barrier to that change was calculated, so a plain vacancy may persist, with other levels. Only the nearest neighbours are listed, so longer bonds may be left out.", "The remaining notes are on the crystal's structure and ground state.", "The crystal's relaxation began in space group P3_121 with 6 atoms in the primitive cell, and ended within 0.03 Å of the higher symmetry of space group P6_422.", "The crystal lies 72 meV per atom above another structure of this formula, a measured one (COD 9008840) in space group F-43m."], "on_the_method": {"known_error": "This sort of defect wasn't checked systematically, but donors' levels deeper than 0.1 eV were 0.4 eV from measured ones on average, and anion vacancies' 0.6 eV; formation energies were 0.5 eV off for Schottky and Frenkel pairs, nearly all in halides, and a like calculation of neutral oxygen vacancies was 0.8 eV off."}}, "run_times": {"this_property": ["Our DFT code, r²SCAN single point, 2 runs (6 atoms): 9 s (75 k-points) and 12 s (243 k-points) on 4 vCPUs (AMD EPYC).", "Our DFT code, r²SCAN single point with band energies, 2 runs (6 atoms, 144 k-points): 11 s (bands at 6 k-points) and 19 s (bands at 70 k-points) on 4 vCPUs (AMD EPYC).", "Our DFT code, HSE06 single point with band energies (6 atoms, 72 k-points, bands at 1 k-point): 45 s on 16 vCPUs (AMD EPYC).", "Our DFT code, r²SCAN single point with band energies (6 atoms, 144 k-points, bands at 4 k-points): 11 s on 4 vCPUs (AMD EPYC).", "Our DFT code, r²SCAN DFPT Γ-point phonons, permittivity and Born charges with their ground state (6 atoms, 144 k-points, further k-points of its own for the field's response): 56 s on 16 vCPUs (AMD EPYC).", "pydefect, finite-size charge corrections, 11 runs: 2 to 3 s each on 4 vCPUs, summing to 26 s.", "Its runs, timed or not, include those on the perfect crystal, and any on an element, but not those behind its hull of competing phases."]}}